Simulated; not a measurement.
{"film": "amorphous In–Ga–Zn oxide (In:Ga:Zn = 4:1:1)", "defect": "a doubly ionised oxygen vacancy", "series": "Oxygen vacancies in whole cells of amorphous In–Ga–Zn oxides, from film to film", "method": "Plane-wave PAW DFT in our DFT code, at the one k-point (¼, ¼, ¼) and at the film's own fixed lattice. r²SCAN found the structures, with the middle of a smooth cutoff at 330 eV in the searches and then at 540 eV. HSE06, DD-PBE0 and HISS are single points at those structures, at 510 eV. DD-PBE0 has 1/ε∞ = 0.257 of exact exchange, by the film's calculated ε∞, and HISS is a double range-separated hybrid. An even number of electrons was relaxed without spin, and then tested for a lower magnetic state in r²SCAN, but not in the hybrids. \"HSE06, relaxed\" has each structure converged again in HSE06. The search alone was at the k-point (½, ½, ½). A site is named by the metals about its O in the perfect film. A vacancy's site is the O's place that is left over when all O are matched to those by the least movement. The vacancy was relaxed at every O, and again with each near O halfway into it. Further starts came from a learned potential, which relaxed nine hard shakes at every O, and annealed the 16 lowest sites for 16 ps at up to 900 K. The neutral vacancy was relaxed at every O and about the lowest ionised forms, with metals drawn together, but had no anneal of its own, which may raise the level. A neutral form counts only if it keeps its electrons, though one that gives them to the conduction band may lie lower. A minimum or a hop wasn't kept if its atoms that move over 0.5 Å (16 or more, for a neutral form) form a chain across the cell, and so join their own images. A glass can relax for good when it's disturbed. So at low or limiting minima the defect was undone and the film relaxed, and any gain of over 0.05 eV was added back there, and at each minimum that is nearer to that film than to the first. That test can miss a gain, so a low site may still owe some of its depth to one. It can also find a gain that a form hadn't taken, which puts that form too high. A vacancy's O was put back in its own place and in other holes, 24 of them for the lowest sites. A minimum's chain across the cell was counted from the first film. But once the search had ended, up to two refused minima of charge +2 were tested further, if they lay over 0.05 eV under the lowest and had no chain as counted from a film that had relaxed for good. Each was kept if it stayed that low after more tests for a gain, and also after allowing for its change against plain vacancies in a cell four times as large. A gain that those tests found was also added back at any kept minimum that is nearer to its film than to every earlier one. The table's energies are r²SCAN single points at 540 eV on the search's structures. An O's lowest minimum may also be one that the search for hops came upon, and the low sites were searched hardest. The cell's lowest were relaxed again at 540 eV. A linear fit of ours, of the hybrids' energies to interatomic distances, then picked any further minima of charge +2 that a hybrid might put under the lowest, and up to three of those were converged too. One was passed over if it lay in another relaxed film, or if its own or a neighbour's undoing showed a gain in r²SCAN, or by that fit one of over half its depth in a hybrid. No value is the fit's. A formation energy has the Fermi level at the same method's conduction edge, with the atoms at rest, counts O from ½O₂ and H from ½H₂, and has Kumagai and Oba's correction for a charge's images, as the mean over the cell's converged structures at that charge. The level is the Fermi level at which the lowest forms that were found at the two charges tie, wherever they lie in the cell. It's counted from that edge, so one in the gap is negative. Lengths, charges and harmonic wavenumbers are r²SCAN's. In, Ga and Zn count as bonded to O within 2.65, 2.35 and 2.5 Å, and to H within 2.45, 2.2 and 2.25. A bond to O is broken or made if it passes that by 0.15 Å on both sides.", "film's_making": "The film is modelled by 7 cubic, periodic and stoichiometric cells of 174 atoms, with no surface and no hydrogen of their own. A learned potential cooled each from a melt, at 10 K/ps from 1,900 to 700 K, at no pressure. 1 more of this film's cells was dropped for beginning to crystallise. r²SCAN relaxed the cells to zero pressure, though a cube keeps a shear stress of about 1 GPa, and aged them: it put a vacancy (neutral, and +2) or a proton at each O, or a hydride beside each metal atom, relaxed, undid that and relaxed again, and kept any form that was over 0.04 eV lower with no O–O or metal–metal bond. A wider search can still find lower ones. A sputtered or ALD film isn't made so, and its structure may differ.", "known_errors": "In six cells of different compositions, r²SCAN's search for the ionised vacancy went on with more starts at every O, about 65% more hops and a longer anneal at 1,000 K, which lowered the lowest site in two, by 0.05 and 0.15 eV (2 and 10% of the long-range barrier). None of those cells was of lowered density. A minimum that is nearer to several relaxed films than to the first takes the greatest of their gains, which may be too much. At the search's own sites every method takes r²SCAN's gain, which the lowest has in about a third of the cells. Some of a site's depth in a hybrid may be a gain of the film's that r²SCAN lacks. The remaining tests were of defects at single sites in such films. Forms in five compositions were relaxed again in cells eight times as large, in r²SCAN at the lower cutoff and with no new search. Some bare vacancies then gave their electrons to the band, and fell by 0.4 to 1.5 eV (30% of r²SCAN's gap or more), so the small cell can hold forms that a film wouldn't. They were all three neutral ones whose filled level lay within 0.3 eV of the conduction edge, three of 13 from there to 0.7, and seven of nine at +1 within 0.6, but none of 13 deeper forms. With electrons kept at the defect, 39 levels moved by 0.05 eV (root mean square; 4% of that gap), and 81 formation energies by 0.06, but 20 others, in which more than five atoms move over 0.5 Å, by 0.18 (15%). At the same structures, 16 r²SCAN levels differed in VASP by 0.04 eV, and 40 formation energies by 0.07 (root mean squares; 3 and 5% of the gap). From each method's conduction edge, 29 levels lay on average 0.57 eV higher in r²SCAN than in the RPA with G₀W₀'s edge, and 0.40 higher in HSE06 (19 and 14% of G₀W₀'s gap). DD-PBE0's and HISS's differed from the RPA's by 2 and 5% of it (root mean squares), though their gaps are 17% wider.", "lab_check": "We found no measured thermodynamic level or formation energy of this defect in an amorphous film, so those and their trends with composition are unchecked. In crystalline ZnO, each method makes the vacancy deep, with no stable +1 charge, as is observed. Its filled level's depth there was 32% (1.0 eV) less than its absorption peak's energy in HSE06, which misses our bar of 0.8 eV, and 9 to 11% less in DD-PBE0 and HISS. With no bar set, 53 neutral vacancies' filled levels in amorphous InGaZnO₄ were compared with the mean optical depths of states in two sorts of transistor, which were put down to vacancies only by comparison with DFT. On average HSE06's were 17 and 31% too shallow, DD-PBE0's 36 and 13% too deep, and HISS's within 15%. HSE06's gap of amorphous InGaZnO₄ is 21% under measured ones, and DD-PBE0's and HISS's are 8 to 9% over.", "cell": {"name": "cell 2", "atoms": "In48 Ga12 Zn12 O102", "side_Å": 13.23, "film's_density_g/cm³": 6.37, "defects_per_cm³": "4e+20"}, "table_in_r²SCAN": {"columns": "the O that was taken out and its metals; after a plain relaxation, the O whose place is vacant, the furthest move of an atom in Å and the energy; and the energy of the lowest minimum that was found with the first O's place vacant. Energies are in eV, over the table's lowest.", "rows": ["72 In2GaZn 72 0.9 0.77 0.44", "73 InGa2 73 0.9 0.75 0.57", "74 In4 74 0.5 1.72 1.67", "75 In4 75 0.9 1.63 1.46", "76 In3Zn 76 0.8 1.79 1.50", "77 In3Ga 77 0.7 2.98 2.57", "78 In2GaZn 143 1.9 0.03 2.25", "79 In2Ga2 79 1.2 0.93 0.92", "80 In4 80 0.5 2.01 0.86", "81 In2Zn2 81 0.7 1.09 0.67", "82 In2GaZn 82 0.5 1.39 1.15", "83 In3Zn 83 0.7 2.43 2.17", "84 In4 84 1.0 1.43 1.39", "85 In2Zn2 85 0.6 1.09 0.87", "86 In2Zn 86 0.8 1.60 0.96", "87 In2Ga 171 2.9 1.00 3.03", "88 In2Ga 88 0.7 1.81 1.81", "89 In2Ga2 89 0.6 1.50 1.45", "90 In2Ga 90 0.8 2.23 2.23", "91 In4 91 0.5 1.45 1.40", "92 In4 92 1.2 1.87 1.87", "93 In2Ga 154 1.7 0.88 1.13", "94 In2Ga 94 0.9 1.78 1.26", "95 In4 115 1.6 1.48 0.90", "96 In3Zn 96 0.6 2.22 2.22", "97 In4 95 1.8 1.28 2.04", "98 In3 98 0.8 2.69 2.69", "99 In2GaZn 99 0.6 1.90 1.55", "100 In2Ga 100 1.1 1.96 1.04", "101 In2Ga 85 2.6 1.09 none", "102 In2Zn 102 1.5 1.20 0.90", "103 In3Zn 103 1.1 1.26 1.26", "104 In4 104 0.9 1.49 1.49", "106 In3Zn 106 0.4 1.89 1.85", "107 In4 107 0.6 2.07 1.92", "108 In3 108 0.8 1.24 1.24", "109 InGaZn 109 0.8 2.41 2.33", "110 In3Zn 110 0.8 1.21 1.21", "111 In4 111 0.6 1.91 1.91", "112 In3Ga 112 1.3 0.83 0.74", "113 In2Zn 113 0.6 1.39 1.13", "114 In4 136 1.4 0.77 1.46", "115 In2Zn 115 0.7 1.01 0.90", "116 In4 116 1.1 1.98 1.98", "117 In3 117 0.5 1.34 1.34", "118 In3 118 1.5 1.63 1.31", "119 In4 119 0.8 1.80 1.58", "120 In2Zn2 120 1.2 1.85 1.83", "121 In4 121 0.4 1.63 1.62", "122 InGaZn 122 1.2 2.00 2.00", "123 InGa2 123 0.7 1.97 1.69", "124 In3 124 0.8 0.97 0.97", "125 In3 75 1.5 1.46 2.02", "126 In4 126 0.4 1.85 1.85", "127 In2Ga 127 1.3 1.25 0.93", "128 In3Ga 143 2.1 0.03 none", "129 In3Zn 129 0.6 0.68 0.43", "130 In3Zn 130 0.7 1.44 1.44", "131 In2Ga 131 0.5 2.26 2.26", "132 InGaZn2 132 0.8 1.36 0.67", "133 In3Zn 133 1.1 1.46 1.46", "134 In3Ga 134 0.6 1.23 1.11", "135 In2Ga 135 1.4 1.22 0.73", "136 In4 136 0.4 1.03 0.00", "137 In3 137 0.7 1.59 1.59", "138 Ga2Zn 138 1.6 1.41 1.41", "139 In2Zn2 139 1.2 0.96 0.13", "140 In3Zn 140 1.1 1.56 1.56", "141 In4 141 0.8 1.00 1.00", "142 In2Zn2 142 1.7 0.89 0.89", "143 InGaZn2 143 0.7 0.03 0.03", "144 In3Zn 144 0.7 1.15 1.15", "145 InGa2Zn 145 0.5 1.38 1.38", "146 In3 146 0.8 1.66 1.66", "147 InGaZn 147 0.8 2.12 2.12", "148 InGa2 148 1.0 1.26 1.22", "149 In2Zn 143 2.2 0.55 none", "150 In4 150 0.7 1.98 1.98", "151 InGa2 151 0.8 2.73 2.73", "152 In2Ga 84 1.8 1.39 none", "153 In3Zn 153 0.7 1.80 1.78", "154 In2Ga 154 1.1 0.90 0.80", "155 In4 155 0.4 1.08 1.08", "156 In3 156 0.6 1.70 1.70", "158 InGa2 158 1.0 2.82 2.82", "159 In2Ga 159 0.8 2.05 2.05", "160 In3Ga 112 2.4 0.83 none", "161 In2GaZn 161 1.0 0.72 0.72", "162 InZn2 162 1.2 1.85 1.64", "163 In3Ga 163 1.3 0.87 0.87", "164 InGaZn 164 1.0 1.26 0.88", "166 In4 166 0.8 1.60 1.27", "167 In2Ga 167 0.5 2.10 1.01", "168 In3Ga 168 1.0 1.23 1.23", "169 In2Zn 169 0.6 1.69 1.10", "170 In2Zn 170 1.4 1.18 0.95", "171 In3Ga 171 0.5 1.00 0.96", "172 InGa2Zn 172 1.2 1.53 1.46", "173 In3Zn 173 0.5 1.33 1.33"], "after_a_plain_relaxation": {"mean_eV": 1.47, "standard_deviation_eV": 0.56, "mean_by_metals_eV": {"In2GaZn": "0.96 at 5 sites", "In3Ga": "1.13 at 8 sites", "In2Zn2": "1.18 at 5 sites", "In2Zn": "1.29 at 8 sites", "In2Ga": "1.56 at 14 sites", "In3Zn": "1.57 at 14 sites", "In4": "1.57 at 21 sites", "In3": "1.59 at 9 sites", "InGa2": "1.91 at 5 sites", "InGaZn": "1.95 at 4 sites"}}}, "O_whose_plain_relaxation_failed_or_spanned_the_cell": {"In3Zn": 1}, "cell's_gap_eV": {"r²SCAN": 1.15, "HSE06": 2.21, "DD-PBE0": 2.96, "HISS": 3.09, "HSE06, relaxed": 2.27}, "lowest_at_charge_+2": [{"site": "O 136 (In4)", "its_metals_in_the_perfect_film_(and_how_many_O_each_has)": "In at 2.05 Å (6 O), In at 2.18 Å (6 O), In at 2.26 Å (6 O), In at 2.46 Å (6 O)", "film's_change": {"furthest_move": "O by 1.84 Å", "move_over_0.5_Å": "8 O, 2 Zn, 1 Ga and 2 In", "bonds_broken": "4 In–O, 3 Ga–O and 2 Zn–O", "bonds_made": "4 In–O, 1 Ga–O and 3 Zn–O"}, "atoms_within_3.5_Å_xyz": "O 0.46 -1.34 0.78; O -1.13 0.49 -1.37; In -1.26 -1.44 -0.64; O 1.52 1.11 1.32; In 2.30 -0.32 -0.12; In 0.48 2.27 -0.27; In 0.23 -0.06 2.51; O 1.80 1.12 -1.60; O -1.30 2.22 0.76; In -0.07 1.16 -3.07; O -0.15 -3.11 -1.22; In -2.82 1.73 -0.71; O -2.83 -1.83 0.76", "formation_energy_eV": {"r²SCAN": 1.49, "HSE06": 1.77, "DD-PBE0": 2.45, "HSE06, relaxed": 1.84}, "notes": ["Here or in a minimum beside it the film itself has relaxed for good, for which 0.28 eV, from the search, was added to every method's energy."]}, {"site": "O 136 (In4)", "its_metals_in_the_perfect_film_(and_how_many_O_each_has)": "In at 2.05 Å (6 O), In at 2.18 Å (6 O), In at 2.26 Å (6 O), In at 2.46 Å (6 O)", "film's_change": {"furthest_move": "O by 1.55 Å", "move_over_0.5_Å": "6 O and 1 Ga", "bonds_broken": "4 In–O, 2 Ga–O and 1 Zn–O", "bonds_made": "5 In–O and 1 Ga–O"}, "atoms_within_3.5_Å_xyz": "O 0.60 -1.36 0.78; O -1.10 0.54 -1.22; In -1.16 -1.43 -0.68; In 0.49 2.25 -0.22; O 1.58 1.11 1.33; In 2.45 -0.27 -0.10; In 0.32 -0.09 2.53; O 1.89 1.14 -1.60; O -1.27 2.26 0.85; In 0.09 1.07 -2.97; In -2.78 1.73 -0.65; O -0.09 -3.10 -1.25; O -2.70 -1.99 0.74; O 0.40 -0.93 -3.30", "formation_energy_eV": {"r²SCAN": 1.52, "HSE06": 1.85, "DD-PBE0": 2.53, "HISS": 3.0, "HSE06, relaxed": 1.92}}, {"site": "O 143 (InGaZn2)", "its_metals_in_the_perfect_film_(and_how_many_O_each_has)": "Ga at 1.83 Å (5 O), Zn at 1.94 Å (5 O), Zn at 2.10 Å (5 O), In at 2.17 Å (6 O)", "film's_change": {"furthest_move": "O by 0.73 Å", "move_over_0.5_Å": "1 O", "bonds_broken": "1 In–O", "bonds_made": "1 Zn–O"}, "atoms_within_3.5_Å_xyz": "O 1.27 -0.11 1.45; Ga 1.02 1.54 0.66; Zn 1.49 -1.41 -0.04; O -0.11 1.95 -0.81; O -0.25 -2.33 0.06; Zn -1.42 -1.40 1.31; In -1.31 0.44 -1.99; O -2.47 0.01 -0.28; O 2.41 -0.33 -1.28; O -0.73 -1.55 -2.66; O 0.07 2.63 1.80; O -1.80 -0.19 2.73; O 0.63 0.71 -3.16; Ga -1.10 -2.93 -1.45", "formation_energy_eV": {"r²SCAN": 1.52, "HSE06": 1.66, "DD-PBE0": 2.34, "HISS": 2.68, "HSE06, relaxed": 1.72}}, {"site": "O 143 (InGaZn2)", "its_metals_in_the_perfect_film_(and_how_many_O_each_has)": "Ga at 1.83 Å (5 O), Zn at 1.94 Å (5 O), Zn at 2.10 Å (5 O), In at 2.17 Å (6 O)", "film's_change": {"furthest_move": "In by 1.24 Å", "move_over_0.5_Å": "1 In, 5 O and 1 Ga", "bonds_broken": "5 In–O and 1 Ga–O", "bonds_made": "2 In–O, 1 Ga–O and 1 Zn–O"}, "formation_energy_eV": {"r²SCAN": 1.59}, "notes": ["Here or in a minimum beside it the film itself has relaxed for good, for which 0.13 eV, from the search, was added to every method's energy."]}], "lowest_at_charge_0,_from_222_starts": [{"site": "O 169 (In2Zn)", "trapped_electrons": {"of_the_highest_filled_level": "In with 4 O has 20% (and gains 0.69 e), In with 5 O has 12% (and gains 0.36 e)", "closest_of_those_metals": "In–In at 2.87 Å, against 3.47 in the perfect film"}, "film's_change": {"furthest_move": "O by 0.43 Å", "bonds_broken": "1 Ga–O", "bonds_made": "1 In–O"}, "formation_energy_eV": {"r²SCAN": 2.58, "HSE06": 2.36, "DD-PBE0": 2.39, "HISS": 2.79, "HSE06, relaxed": 2.35}}, {"site": "O 169 (In2Zn)", "trapped_electrons": {"of_the_highest_filled_level": "In with 4 O has 20% (and gains 0.66 e), In with 5 O has 13% (and gains 0.40 e)", "closest_of_those_metals": "In–In at 2.84 Å, against 3.47 in the perfect film"}, "film's_change": {"furthest_move": "Zn by 0.42 Å", "bonds_broken": "1 Zn–O", "bonds_made": "1 Zn–O"}, "formation_energy_eV": {"r²SCAN": 2.58, "HSE06": 2.37, "DD-PBE0": 2.4, "HISS": 2.82, "HSE06, relaxed": 2.37}}], "level_(+2/0)_from_the_conduction_edge_eV": {"r²SCAN": 0.54, "HSE06": 0.35, "DD-PBE0": 0.02, "HISS": 0.08, "HSE06, relaxed": 0.32}, "methods_agree_on_its_sign": true, "notes": ["The defect was undone at 65 minima of charge +2, and gains of up to 0.28 eV were added back at 13 of all 555."], "run_times": ["rough r²SCAN relaxations of a search, in our DFT code, 121 runs (173 atoms): 96 to 3,207 s each on 4 vCPUs (AMD EPYC, Intel Xeon).", "relaxations with a learned potential, and not DFT, 2 runs (173 atoms): 68 to 72 s each on one shared H100.", "anneals by molecular dynamics, and relaxations with a learned potential, and not DFT, 2 runs (173 atoms): 372 to 383 s each on one shared H100.", "r²SCAN single points at the search's sites, with the search for lower states, in our DFT code, 7 runs (173 atoms): 2,243 to 6,865 s each on 8 vCPUs (AMD EPYC, Intel Xeon).", "r²SCAN relaxation and single point, in our DFT code, 10 runs (173 to 174 atoms): 178 to 952 s each on 8 vCPUs (AMD EPYC, Intel Xeon).", "single points in HSE06, DD-PBE0, HISS, with the search for lower states, in our DFT code, 17 runs (173 atoms): 42 to 76 s each on one H100.", "HSE06 relaxation and single point, in our DFT code, 8 runs (173 atoms): 23 to 32 s each on one H100.", "single points in HSE06, DD-PBE0, HISS, with the search for lower states, in our DFT code (174 atoms): 53 s on one H200.", "HSE06 relaxation and single point, in our DFT code (174 atoms): 22 s on one H200.", "rough r²SCAN relaxations of a search, in our DFT code (174 atoms): 57 s on 8 vCPUs (AMD EPYC).", "single points in r²SCAN, HSE06, DD-PBE0, HISS, with the search for lower states, in our DFT code (174 atoms): 131 s on one H200.", "single points in HSE06, with the search for lower states, in our DFT code (174 atoms): 41 s on one H200.", "single points in HSE06, DD-PBE0, HISS, with the search for lower states, in our DFT code, 7 runs (173 atoms): 683 to 1,622 s each on 16 vCPUs (AMD EPYC, Intel Xeon).", "the whole cell's rough r²SCAN force constants, by finite differences, in our DFT code, 14 runs (173 atoms): 7,015 to 18,633 s each on 4 vCPUs (AMD EPYC, Intel Xeon).", "HSE06 relaxation and single point, in our DFT code (173 atoms): 644 s on 16 vCPUs (Intel Xeon).", "r²SCAN saddle search and single point, in our DFT code, 15 runs (173 atoms): 225 to 531 s each on 8 vCPUs (AMD EPYC, Intel Xeon).", "HSE06 saddle search and single point, in our DFT code, 5 runs (173 atoms): 1,172 to 1,909 s each on 16 vCPUs (AMD EPYC, Intel Xeon).", "HSE06 saddle search and single point, in our DFT code, 10 runs (173 atoms): 32 to 59 s each on one H100.", "the whole cell's rough r²SCAN force constants, by finite differences, in our DFT code, 8 runs (173 atoms): 149 to 183 s each on one H100.", "the molecule O₂ in each method, in our DFT code (2 atoms): 58 s on one H200."]}